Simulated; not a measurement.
{"material": "amorphous SiO₂/largely crystalline HfO₂ with an oxide layer of 75% Tc and 25% Na", "family": "dipole layers between amorphous silica and largely crystalline hafnia", "design": {"dopant": "Na", "codopant": "Tc", "share": 75}, "added_cations_1e14_per_cm2": {"Na": 1.81, "Tc": 5.44}, "method": "Learned potentials made this structure. NEP89 quenched the two films, and PET-MAD relaxed them, and then, with every mass set to 25 u, melted the middle of the stack at 5000 K, held it at 3200 K for 4.5 ps, cooled it to 1400 K in 9 ps and then to 100 K, and relaxed it. r²SCAN at 500 eV (PAW, Γ point, dipole correction) then relaxed it for up to 12 steps, towards 0.12 eV/Å. Atoms tagged 0 stayed where the potentials put them, and those tagged 2 moved as one body. The undoped stacks' and crystalline oxides' values were calculated beforehand in the DFT code, with the same PAW files. A threshold shift is the vacuum step of a blank, which is the same stack with a layer of HfO₂, less this stack's. In trials with Tc alone, no chain of bonds joined the silica to the hafnia in 8 of 11 cells. The shift of such a cell is that of two separate faces with the oxide between them, and not of a bonded gate stack.", "check_against_measurements": "This method missed its check: for six elements, differences between mean shifts were 0.32 V off, where 0.25 was allowed and predicting no change gives 0.44. That supports a large change's direction, and not its size. The other quantities are unchecked. No measured shift was compared for Na. No measured shift was compared for Tc.", "limits": "There is no silicon channel, gate metal or fixed charge, and the layer was put at the interface by hand. The potentials have no explicit long-range electrostatics. PET-MAD's energies favour large dipoles more than r²SCAN's do, so it probably exaggerates differences between layers. The slab's free faces can set its gap. The melt's height is fixed by an assumed volume for each oxide, which the added thickness mostly repeats.", "note": "This is one small glass. Its step scatters from glass to glass by 0.6 to 1.2 V, depending on the layer, so only the mean of many is a prediction. A state's shares are as the DFT code divides it among the atoms, and another division would give other shares.", "zero_of_the_shifts": "The blank only adds HfO₂ to HfO₂, which should shift nothing, yet its vacuum step lies 0.26 ± 0.05 V from that of the stack with no layer, for an unknown cause. So the zero of these shifts is unsure by about that much, and those from the blank were mostly more negative than the measured ones.", "left_out_of_the_mean_because": "the gap was under 0.2 eV", "r2SCAN": {"vacuum_step_hafnia_less_silica_eV": 1.146, "slab_gap_eV": 0.009, "highest_filled_state_shares": {"O": 0.73, "Si": 0.01, "Hf": 0.02, "Tc": 0.24, "Na": 0.0}, "lowest_empty_state_shares": {"O": 0.66, "Si": 0.01, "Hf": 0.02, "Tc": 0.31, "Na": 0.0}, "threshold_shift_V": -2.436, "largest_force_left_eV_per_angstrom": 0.55, "dopants": {"Na": {"effective_coordination_number": 3.63, "oxygen_bond_angstrom": 2.418, "share_of_its_oxygens_on_Si": 1.0, "share_of_its_oxygens_on_Hf": 0.0}, "Tc": {"effective_coordination_number": 3.8, "oxygen_bond_angstrom": 1.716, "share_of_its_oxygens_on_Si": 0.08, "share_of_its_oxygens_on_Hf": 0.42}}, "Si_O_Si_bridges": 46, "oxygens_on_one_Si": 4, "O_O_bonds": 0}, "structure_from_the_learned_potentials": {"cell_angstrom": [10.5, 10.5, 32.0], "elements": "O Si O Si O O O Si Si Si Si O O O O O O O Si O O O O O O O O Si Si O O O Si Si Si Si O O O O O Si O Si Si O O Si O O O Si Si Si O O Si O O O O O O O O O O Si Si O O Si O O O Hf Hf O O O O Hf Hf O O Hf O O O Hf Hf O Hf O O O O O O Hf Hf Hf O Hf Hf O O O O O O O O O Hf Hf Hf O O O O Hf Hf O O O Hf O O Hf O Hf Hf O Hf O O O O Hf O O O O O Tc O O O O Tc O O O O Tc Na O O Tc O O Tc O O O O Tc O O O O Na O", "tags": "000111001000100001110011001000101100001100001110000111111100111110111110122111221122221221111121112222111211111111122221222222111121212122122222111111111111111111111111111111", "positions_angstrom": [[5.39, 8.342, 6.116], [2.246, 3.444, 6.199], [2.34, 6.485, 8.183], [2.411, 8.888, 11.842], [9.402, 5.195, 11.467], [6.157, 9.515, 12.824], [1.194, 2.421, 5.482], [0.856, 8.887, 6.698], [6.441, 5.426, 13.429], [4.861, 2.137, 6.814], [2.404, 6.354, 6.554], [0.125, 1.775, 7.807], [9.778, 9.154, 10.514], [1.341, 10.381, 6.26], [5.27, 7.155, 8.431], [6.27, 3.005, 6.826], [5.158, 4.375, 8.674], [3.462, 3.635, 10.472], [1.623, 1.235, 11.429], [3.385, 4.623, 13.04], [3.773, 2.955, 5.907], [7.704, 4.504, 8.71], [8.768, 9.792, 12.855], [6.73, 8.825, 20.409], [3.962, 6.274, 6.186], [1.108, 8.76, 8.295], [2.407, 8.034, 10.451], [6.443, 4.4, 7.679], [5.823, 9.786, 6.729], [7.312, 9.922, 6.14], [7.516, 10.425, 10.642], [1.628, 7.661, 5.959], [4.226, 3.76, 14.166], [6.104, 2.691, 12.162], [0.986, 2.712, 8.787], [5.941, 8.342, 9.287], [6.418, 5.698, 6.687], [5.719, 9.681, 8.358], [2.644, 10.482, 11.553], [0.903, 8.753, 12.485], [4.353, 1.982, 8.365], [0.433, 1.247, 6.303], [5.031, 0.62, 6.256], [8.786, 10.09, 6.693], [10.16, 9.695, 12.024], [5.284, 8.327, 10.724], [3.676, 8.374, 12.73], [1.553, 7.498, 9.197], [9.752, 8.802, 6.43], [9.444, 0.815, 5.841], [1.853, 4.984, 5.864], [2.609, 3.955, 11.814], [0.185, 5.186, 10.448], [5.249, 8.252, 12.343], [0.155, 0.73, 11.873], [1.975, 2.54, 12.305], [7.379, 10.445, 12.29], [5.755, 2.481, 10.577], [0.121, 3.906, 9.434], [8.699, 10.322, 8.308], [7.57, 8.125, 9.423], [5.904, 6.825, 12.78], [4.892, 2.574, 13.211], [0.269, 6.605, 9.694], [1.578, 1.706, 9.883], [2.088, 3.343, 7.798], [1.489, 5.021, 11.368], [8.444, 9.489, 9.686], [4.648, 3.103, 9.525], [6.642, 4.265, 12.244], [7.158, 1.522, 12.585], [5.295, 6.881, 6.829], [4.34, 2.457, 17.954], [7.799, 0.576, 26.514], [7.471, 9.326, 24.701], [5.35, 5.792, 22.267], [5.219, 2.283, 21.983], [0.902, 7.584, 22.902], [10.24, 0.581, 26.463], [4.942, 9.333, 24.504], [2.353, 3.826, 19.098], [2.318, 3.675, 21.124], [1.109, 4.076, 24.99], [2.548, 4.075, 26.516], [4.99, 7.581, 26.463], [8.945, 5.827, 26.09], [3.959, 4.52, 21.823], [7.799, 4.076, 26.518], [2.222, 2.326, 24.702], [7.906, 4.169, 20.801], [8.217, 7.46, 20.358], [3.379, 1.989, 21.53], [2.384, 3.31, 17.169], [5.996, 0.79, 23.048], [2.549, 0.576, 26.516], [8.041, 10.21, 18.181], [9.069, 4.232, 22.441], [0.456, 0.563, 22.718], [7.471, 2.328, 24.702], [3.694, 5.826, 26.091], [3.694, 9.325, 26.089], [6.359, 4.078, 24.991], [4.025, 9.695, 21.997], [10.429, 5.836, 22.27], [10.186, 9.179, 22.275], [2.221, 9.326, 24.701], [9.838, 1.035, 15.999], [6.104, 7.596, 22.902], [3.79, 7.121, 21.143], [1.062, 3.933, 22.872], [8.999, 7.411, 22.216], [0.429, 2.863, 20.561], [0.989, 7.198, 15.561], [1.226, 5.438, 20.797], [7.95, 0.26, 20.291], [1.108, 0.577, 24.99], [8.945, 2.327, 26.091], [10.24, 4.082, 26.46], [10.194, 2.334, 24.506], [7.008, 1.941, 17.747], [7.8, 7.576, 26.515], [1.109, 7.577, 24.988], [8.944, 9.326, 26.09], [2.549, 7.575, 26.514], [10.193, 9.336, 24.504], [10.193, 5.835, 24.504], [6.183, 9.494, 22.245], [9.417, 9.174, 20.302], [6.749, 5.92, 20.793], [0.116, 4.428, 19.127], [2.221, 5.825, 24.701], [10.104, 2.393, 22.34], [6.359, 7.577, 24.99], [6.32, 4.022, 22.72], [6.358, 0.576, 24.989], [8.541, 8.804, 15.761], [7.472, 5.826, 24.704], [10.24, 7.582, 26.46], [1.518, 9.033, 20.872], [3.694, 2.326, 26.092], [4.944, 2.332, 24.507], [4.989, 4.081, 26.462], [4.99, 0.578, 26.462], [4.943, 5.835, 24.506], [8.216, 7.387, 18.205], [9.475, 4.714, 13.334], [3.413, 3.18, 15.363], [5.458, 4.804, 14.531], [5.997, 3.312, 20.125], [0.519, 3.82, 17.24], [5.904, 3.058, 18.327], [8.708, 3.744, 19.061], [7.971, 5.686, 13.93], [0.662, 6.398, 18.261], [2.817, 8.047, 17.372], [1.793, 6.781, 16.979], [7.413, 5.781, 10.387], [8.19, 10.079, 22.232], [2.818, 5.386, 16.693], [7.728, 8.773, 17.232], [9.261, 3.075, 13.535], [6.067, 0.76, 20.686], [3.216, 8.737, 20.816], [6.093, 4.509, 17.513], [1.425, 10.108, 14.939], [9.337, 5.721, 20.357], [8.448, 2.041, 21.164], [0.744, 0.192, 16.38], [0.349, 9.404, 17.419], [0.365, 5.283, 14.034], [6.089, 8.66, 16.891], [1.901, 1.306, 17.157], [8.314, 2.388, 8.953], [3.787, 9.251, 19.338]]}, "structure_after_r2SCAN": {"cell_angstrom": [10.5, 10.5, 32.0], "elements": "O Si O Si O O O Si Si Si Si O O O O O O O Si O O O O O O O O Si Si O O O Si Si Si Si O O O O O Si O Si Si O O Si O O O Si Si Si O O Si O O O O O O O O O O Si Si O O Si O O O Hf Hf O O O O Hf Hf O O Hf O O O Hf Hf O Hf O O O O O O Hf Hf Hf O Hf Hf O O O O O O O O O Hf Hf Hf O O O O Hf Hf O O O Hf O O Hf O Hf Hf O Hf O O O O Hf O O O O O Tc O O O O Tc O O O O Tc Na O O Tc O O Tc O O O O Tc O O O O Na O", "tags": "000111001000100001110011001000101100001100001110000111111100111110111110122111221122221221111121112222111211111111122221222222111121212122122222111111111111111111111111111111", "positions_angstrom": [[5.39, 8.342, 6.116], [2.246, 3.444, 6.199], [2.34, 6.485, 8.183], [2.427, 8.922, 11.841], [9.416, 5.253, 11.464], [6.166, 9.54, 12.808], [1.194, 2.421, 5.482], [0.856, 8.887, 6.698], [6.516, 5.495, 13.392], [4.861, 2.137, 6.814], [2.404, 6.354, 6.554], [0.125, 1.775, 7.807], [9.791, 9.186, 10.519], [1.341, 10.381, 6.26], [5.27, 7.155, 8.431], [6.27, 3.005, 6.826], [5.158, 4.375, 8.674], [3.42, 3.658, 10.385], [1.658, 1.271, 11.441], [3.509, 4.739, 12.875], [3.773, 2.955, 5.907], [7.704, 4.504, 8.71], [8.784, 9.832, 12.844], [7.033, 9.853, 20.379], [3.962, 6.274, 6.186], [1.108, 8.76, 8.295], [2.39, 8.039, 10.458], [6.443, 4.4, 7.679], [5.823, 9.786, 6.729], [7.312, 9.922, 6.14], [7.526, 10.458, 10.647], [1.628, 7.661, 5.959], [4.254, 3.94, 14.116], [6.109, 2.738, 12.195], [0.986, 2.712, 8.787], [5.941, 8.342, 9.287], [6.418, 5.698, 6.687], [5.719, 9.681, 8.358], [2.674, 10.508, 11.522], [0.929, 8.823, 12.5], [4.353, 1.982, 8.365], [0.433, 1.247, 6.303], [5.031, 0.62, 6.256], [8.786, 10.09, 6.693], [10.18, 9.746, 12.029], [5.258, 8.382, 10.703], [3.69, 8.391, 12.721], [1.553, 7.498, 9.197], [9.752, 8.802, 6.43], [9.444, 0.815, 5.841], [1.853, 4.984, 5.864], [2.643, 4.008, 11.76], [0.185, 5.202, 10.439], [5.26, 8.284, 12.323], [0.18, 0.776, 11.861], [2.037, 2.592, 12.28], [7.389, 10.479, 12.304], [5.724, 2.513, 10.611], [0.121, 3.906, 9.434], [8.699, 10.322, 8.308], [7.57, 8.143, 9.434], [5.96, 6.86, 12.679], [4.917, 2.671, 13.265], [0.258, 6.607, 9.653], [1.578, 1.714, 9.881], [2.088, 3.343, 7.798], [1.503, 5.056, 11.333], [8.447, 9.508, 9.703], [4.647, 3.106, 9.525], [6.69, 4.293, 12.238], [7.148, 1.551, 12.582], [5.295, 6.881, 6.829], [4.77, 4.084, 17.638], [8.157, 1.587, 26.47], [7.829, 10.337, 24.656], [5.666, 6.782, 22.269], [5.527, 3.326, 21.822], [1.248, 8.592, 22.857], [10.598, 1.592, 26.419], [5.301, 10.343, 24.46], [2.596, 4.693, 19.045], [2.656, 4.651, 21.074], [1.467, 5.087, 24.945], [2.906, 5.085, 26.472], [5.348, 8.591, 26.418], [9.303, 6.837, 26.045], [4.447, 5.402, 21.538], [8.157, 5.087, 26.474], [2.58, 3.337, 24.657], [8.214, 5.192, 20.822], [8.502, 8.476, 20.322], [3.68, 2.955, 21.501], [2.566, 4.119, 17.142], [6.3, 1.841, 22.986], [2.907, 1.586, 26.471], [8.216, 11.47, 18.179], [9.424, 5.269, 22.424], [0.761, 1.568, 22.663], [7.829, 3.338, 24.658], [4.052, 6.836, 26.046], [4.053, 10.335, 26.045], [6.717, 5.088, 24.946], [4.324, 10.675, 21.651], [10.775, 6.855, 22.219], [10.521, 10.19, 22.26], [2.579, 10.337, 24.657], [10.141, 2.052, 15.795], [6.437, 8.611, 22.846], [3.941, 7.995, 21.497], [1.44, 4.941, 22.823], [9.345, 8.43, 22.151], [0.726, 3.851, 20.547], [0.86, 7.684, 15.337], [1.555, 6.432, 20.727], [8.244, 1.323, 20.28], [1.466, 1.587, 24.946], [9.303, 3.337, 26.047], [10.598, 5.092, 26.415], [10.552, 3.344, 24.461], [7.341, 3.376, 17.224], [8.158, 8.587, 26.471], [1.467, 8.587, 24.943], [9.302, 10.337, 26.046], [2.907, 8.585, 26.469], [10.551, 10.346, 24.46], [10.551, 6.846, 24.46], [6.388, 10.509, 22.182], [9.678, 10.255, 20.298], [7.069, 6.948, 20.801], [0.421, 5.39, 19.098], [2.579, 6.835, 24.657], [10.433, 3.413, 22.326], [6.717, 8.587, 24.945], [6.678, 5.019, 22.673], [6.716, 1.586, 24.945], [8.304, 10.043, 15.718], [7.83, 6.836, 24.659], [10.598, 8.592, 26.416], [1.755, 9.97, 20.798], [4.052, 3.336, 26.047], [5.302, 3.342, 24.463], [5.347, 5.091, 26.418], [5.348, 1.588, 26.417], [5.301, 6.845, 24.462], [8.456, 8.609, 18.165], [9.56, 4.757, 13.349], [3.316, 3.551, 15.282], [5.513, 4.935, 14.503], [6.415, 4.296, 19.916], [0.738, 4.734, 17.212], [6.388, 4.453, 18.089], [8.995, 4.707, 19.065], [8.035, 5.772, 13.876], [1.027, 7.317, 18.139], [2.874, 8.874, 16.704], [1.907, 7.509, 16.643], [7.429, 5.776, 10.42], [8.443, 11.073, 22.214], [2.983, 6.132, 16.394], [7.785, 9.995, 17.315], [9.381, 3.101, 13.368], [6.352, 1.785, 20.636], [3.413, 9.494, 20.771], [6.709, 6.026, 17.6], [1.707, 11.025, 14.83], [9.638, 6.732, 20.281], [8.739, 3.062, 21.211], [0.95, 1.091, 16.246], [0.369, 10.286, 17.161], [0.458, 5.368, 14.005], [6.12, 9.86, 17.272], [2.04, 2.106, 17.24], [8.34, 2.422, 9.128], [3.933, 9.503, 19.179]]}, "run_times": ["melt and quench of 2 cells with the learned potential PET-MAD, 64 runs (174 atoms): 2,402 to 5,936 s each on 4 vCPUs (AMD EPYC, Intel Xeon).", "r²SCAN relaxation, 128 runs (174 atoms): 200 to 1,229 s each on 16 vCPUs (AMD EPYC, Intel Xeon).", "HSE06 single point, 3 runs (174 atoms): 1,116 to 1,695 s each on 16 vCPUs (Intel Xeon)."]}